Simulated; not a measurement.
{"formula": "AsO2", "space_group": "C2/c", "property": "electric field gradients and quadrupole couplings", "method": {"name": "r²SCAN", "program": "dft", "known_error": "In our tests on 74 crystals, 83 quadrupole couplings of various elements lay typically 10% from the measured ones, and within 25% four times in five, though small ones can be far off."}, "notes": ["The gradients are for atoms at rest. Vzz is the tensor's principal value of largest size. A coupling is the size of eQVzz/h, for the isotope's tabulated quadrupole moment Q (Stone, IAEA, INDC(NDS)-0833, 2021). A site's number counts its element's sites in the structure's order.", "The remaining notes are on the crystal's structure and ground state.", "The gap in r²SCAN is typically 20 to 30% too narrow, by our tests."], "structure": {"cell": {"a": 11.399, "b": 4.487, "c": 5.03, "beta": 103.14}, "sites": [["As", "4c", 0.25, 0.25, 0], ["As", "4e", 0, 0.1949, 0.25], ["O", "8f", 0.0933, 0.0933, 0.9597], ["O", "8f", 0.1955, 0.4477, 0.6786]], "relaxed_in": "r²SCAN", "starting_structure": "a calculated one from the Open Quantum Materials Database"}, "values": {"sites": {"As1": {"Vzz_1e21_V_per_m2": 9.72, "asymmetry": 0.2, "Vzz_axis": "towards a neighbouring O", "isotope": "75As", "quadrupole_coupling_size_MHz": 73.1, "highest_NQR_line_MHz": 36.8}, "As2": {"Vzz_1e21_V_per_m2": -23.8, "asymmetry": 0.25, "Vzz_axis": "along b", "isotope": "75As", "quadrupole_coupling_size_MHz": 179, "highest_NQR_line_MHz": 90.3}, "O1": {"Vzz_1e21_V_per_m2": -13.3, "asymmetry": 0.65, "isotope": "17O", "quadrupole_coupling_size_MHz": 8.21, "highest_NQR_line_MHz": 2.3}, "O2": {"Vzz_1e21_V_per_m2": 15.9, "asymmetry": 0.62, "isotope": "17O", "quadrupole_coupling_size_MHz": 9.86, "highest_NQR_line_MHz": 2.78}}}, "ground_state": {"method": "r²SCAN", "program": "dft", "energy_above_hull_meV_per_atom": 96, "magnetic_order": "none"}, "notes_on_the_results": {"notes": ["By Löwdin's projections, As1's p orbital along the axis of Vzz holds 0.64 electrons, and the two across it 0.66 each on average; As2's p orbital along the axis of Vzz holds 0.85 electrons, and the two across it 0.56 each on average. These counts move charge from anions to cations, so they compare only between sites with like neighbours, and to about 0.03 electron. In our tests such counts followed large changes of a gradient, but not always those of about 10%.", "The remaining notes are on the crystal's structure and ground state.", "The crystal lies 96 meV per atom above another structure of this formula, a measured one (COD 9007637) in space group Pnma, whose strongest bonds, judged by their lengths, form layers."]}, "run_times": {"this_property": ["r²SCAN single point with electric field gradients (12 atoms, 360 k-points): 16 s on 4 vCPUs (Intel Xeon).", "r²SCAN single point (12 atoms, 360 k-points): 40 s on 4 vCPUs (Intel Xeon).", "Together these used 3.7 vCPU-minutes."]}}